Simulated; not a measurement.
{"fragment": "CH3", "formula": "CH3", "covered_by": "Cl*, 14 in the cell, or 9.6 a nm²", "face": "θ-CuAl₂(001)", "about": "Part of a network of reactions for the thermal atomic layer deposition of CuAl2 on itself. The slab was cut from the crystal at rev-vdW-DF2's lattice (a = 6.044, c = 4.870 Å), and is 7.1 Å thick, with its lowest 55% of atoms held and Al outermost. In rev-vdW-DF2 it had the lowest surface energy of 29 endings of 9 low-index faces that aren't polar, each in its smallest cell, at chemical potentials midway between those of the film's equilibria with its two neighbouring solids. In rev-vdW-DF2's tests of this slab with Cl, CO and an adatom, a finer k-mesh than the energies' moved an energy of adsorption by up to 0.07 eV (5.8%), a wider cell (where the site was the same) by 0.02 eV (1.8%), and more held layers by 0.10 eV (8.0%), where the percentages are of those energies' mean size. The film is taken to be this form of the crystal, though it may grow in another, or be amorphous.", "method": "Plane-wave PAW DFT in our DFT code. rev-vdW-DF2 made the structures and vibrations, from starts that learned potentials proposed, and r²SCAN+rVV10, optB88-vdW and RPBE are single points on those structures. optB88-vdW is close kin to rev-vdW-DF2, so their agreement shows little. RPBE has no dispersion, so it binds large fragments too weakly, to the slab and to each other. A star marks what is adsorbed. Energies are electronic, with no zero-point energy unless they say so. PET-MAD ran with D3 dispersion. The slab is Al64Cu24, with its lowest 48 atoms held, in a cell of 1.46 nm² by 25 Å, with a dipole correction. Its k-mesh is 3×3 for structures and 3×3 for energies, which are extrapolated from a Gaussian smearing of 0.2 eV. Each energy had a search for lower electronic states. rev-vdW-DF2's also tested for a magnet, and the other methods have spin only where it found one. In a bond or a structure the slab's atoms are marked (s) and the layer's (l), and z is from the slab's highest atom under the layer alone. Atoms count as bonded within 1.22 times the sum of their covalent radii plus 0.1 Å, and hollows of different stacking aren't told apart. Wavenumbers are with the slab held still, so by the reduced mass the stretch of a bond to one of its atoms is too low, by up to about half where that atom is much the lighter. The layer is held still too, so the stretch of a heavy atom's bond to one of its light atoms can be several times too low. The layer's copies are spectators, and whatever the equation names is added to them. Every structure has that same count, which stay whole on the slab but are arranged anew, and its energy is taken against the layer alone, as its own search arranged it, which needn't be the lowest way. What is added can squeeze the spectators into the rest of a small cell, which can cost more than on a wide face at this coverage. Only a metal atom that is added, bare or in a complex, may bond to spectators, and not if one of its ligands is their like. Any other bond to one counts as another species, and so as another step. Whether such a layer would form, or last at a process's temperature, isn't tested here.", "the_layer_alone_in_rev-vdW-DF2": {"copies_by_their_bonds": {"Cl to 2 Al": 8, "Cl to 1 Al": 5, "Cl to 3 Al": 1}, "it_rebuilds_the_face": "It moves atoms of the slab by up to about 1.7 Å."}, "known_errors": ["Against 9 binding energies of H, O and small molecules on Ru, Rh and Ir, derived from measurements, the mean absolute error was 0.33 eV (29% of the mean size) in rev-vdW-DF2, 0.49 (43%) in r²SCAN+rVV10, 0.33 (29%) in optB88-vdW and 0.29 (25%) in RPBE. In rev-vdW-DF2, all of them were too strong. RPBE's error is mostly that of NH₃ and two alkanes, which it binds too weakly or not at all. In rev-vdW-DF2, 7 differences between them of over 0.2 eV (0.61 on average) were 25% off, and 100% had the right sign. So rev-vdW-DF2 missed our pass mark (0.2 eV and 25%, with differences under 50% off and 85% right in sign). Trends between faces are barely tested. No measured case had a halogen, a precursor or a large ligand, or was on Mo or a compound.", "That check is of clean faces. Among spectators only two values were checked, water's binding among O on Ru and CO's barrier to burning among O on Rh (with 0.44 of a layer, against the measured 0.5), and the mean absolute error was 0.18 eV (20% of the mean size) in rev-vdW-DF2, 0.33 (37%) in r²SCAN+rVV10, 0.18 (21%) in optB88-vdW and 0.27 (30%) in RPBE. These are too few for a pass.", "A lower arrangement may exist. A fragment that is no step's reactant has seldom had such a start.", "Of 161 random states and tops on covered faces, a search twice as long from another seed found one lower by over 0.1 eV for 29 (18%), by 1.12 eV at most, and only a higher one for 25. It found one for 1 of the 2 that had none.", "In 14 random cases with no spin in the narrower cells, VASP's r²SCAN+rVV10 gave the saddles' heights over their two ends within 0.008 eV of this program's on average (1.0% of their mean size), and 0.04 eV at worst."], "search": "The learned potential PET-MAD relaxed 120 starts, and then 64 changes to the lowest. Some were set aside, as one of the slab's atoms left its site (21 starts); it bonded to a spectator (10 starts); a spectator rose out of contact with the slab (1 start). Another learned potential relaxed the lowest again. DFT relaxed 5 of the proposed structures.", "reaction": "CH3(g) → CH3*", "its_energy_eV": {"covered": {"rev-vdW-DF2": -2.01, "r²SCAN+rVV10": -1.93, "optB88-vdW": -2.18, "RPBE": -1.35, "range": "0.83 eV, 44% of their mean size (0.25 eV without RPBE)", "signs": "agree"}, "clean": {"rev-vdW-DF2": -2.27, "r²SCAN+rVV10": -2.11, "optB88-vdW": -2.3, "RPBE": -1.95}}, "rise_from_the_clean_face_eV": {"rev-vdW-DF2": 0.27, "r²SCAN+rVV10": 0.18, "optB88-vdW": 0.12, "RPBE": 0.6, "range": "0.48 eV, 164% of their mean size (0.15 eV without RPBE)", "signs": "agree"}, "in_rev-vdW-DF2": {"bonded": "C to 1 Al", "bonded_on_the_clean_face": "C to 1 Al", "bonds_to_the_slab_Å": {"C1–Al(s)": [1.97]}, "own_bonds_Å": {"C1–H2": 1.1, "C1–H3": 1.1, "C1–H4": 1.1}, "bader_charge_e": -0.65, "bader_charges_e": {"C1": -0.71, "H2": 0.04, "H3": 0.01, "H4": 0.01}, "work_function_eV": {"the_layer_alone": 5.3, "with_it": 5.24}, "to_the_nearest_spectators_Å": ["H2–Cl(l) 2.66", "H3–Cl(l) 2.92", "C1–Cl(l) 3.26"], "structure_Å": "C1 0.00 0.00 2.10; H2 0.05 -1.05 2.41; H3 -1.03 0.34 2.26; H4 0.66 0.60 2.75; Al(s) 0.65 0.22 0.26; Cl(l) 0.86 -3.53 1.86; Cl(l) -3.51 0.68 0.76; Cl(l) 1.79 2.25 0.57"}, "doubts": ["Some of these results are doubtful; see the notes after them."], "notes_on_the_results": {"doubts": ["CH3*, with the layer, moves an atom of the slab by about 1.93 Å, so it doesn't simply lie on the face as that was cut.", "In rev-vdW-DF2 1 of 5 starts of CH3* didn't stay as they were. The lowest of those moved an atom of the surface by 2.3 Å, 0.01 eV above the given state."]}, "run_times": ["a search for a fragment's layers with the learned potential PET-MAD (108 atoms): 1,717 s on 16 vCPUs (AMD EPYC).", "anneals by molecular dynamics, and relaxations with a learned potential, and not DFT (102 atoms): 121 s on one shared H100.", "relaxations with a learned potential, and not DFT, 2 runs (102 to 106 atoms): 2 s each on one shared H100.", "rev-vdW-DF2 relaxation of a slab in our DFT code, 10 runs (102 to 106 atoms): 93 to 728 s each on 16 vCPUs (AMD EPYC, Intel Xeon).", "rev-vdW-DF2 single point on a slab in our DFT code, with a search for lower electronic states, 4 runs (102 to 106 atoms): 52 to 644 s each on 16 vCPUs (AMD EPYC, Intel Xeon).", "a search for a fragment's poses with the learned potential PET-MAD (92 atoms): 115 s on 16 vCPUs (AMD EPYC).", "a search for a fragment's poses among spectators with the learned potential PET-MAD (106 atoms): 887 s on 16 vCPUs (AMD EPYC).", "r²SCAN+rVV10 single point on a slab in our DFT code, with a search for lower electronic states, 2 runs (102 to 106 atoms): 184 to 431 s each on 16 vCPUs (Intel Xeon).", "optB88-vdW single point on a slab in our DFT code, with a search for lower electronic states, 2 runs (102 to 106 atoms): 53 to 119 s each on 16 vCPUs (AMD EPYC, Intel Xeon).", "RPBE single point on a slab in our DFT code, with a search for lower electronic states, 2 runs (102 to 106 atoms): 51 to 70 s each on 16 vCPUs (AMD EPYC, Intel Xeon).", "rev-vdW-DF2 force constants of an adsorbate by finite differences in our DFT code (106 atoms): 1,852 s on 16 vCPUs (Intel Xeon)."]}